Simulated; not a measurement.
{"formula": "Ca3MoN4", "space_group": "Pmn2_1", "property": "phonon spectrum", "method": {"name": "harmonic phonons by finite displacements in r²SCAN", "program": "The DFT code for the forces and phonopy 4.13 for the interpolation, with our own scripts for the force constants and sums", "known_error": "In our tests of r²SCAN on insulators without moments, the highest optical frequency at Γ, without any longitudinal shift, was typically 1.3% from the measured one (91 crystals) and the entropy at 298 K 1.2% (62), with nine in ten within about 6 and 4%, but one soft polar mode was 30% too low."}, "notes": ["The force constants are from frozen waves at 8 distinct wavevectors, on a superlattice that is at least 10 Å across.", "The LO–TO splitting is from Born charges and ε∞ found by perturbation theory with r²SCAN.", "The optical frequencies at Γ are without the shift of the longitudinal modes.", "The sums over the modes are given whether or not the crystal survives to each temperature, and leave out anharmonicity and thermal expansion.", "An instability between the calculated wavevectors could be missed, as could a weak one to a uniform strain.", "The Debye temperature is that of a Debye spectrum with the same mean frequency, and can lie far from the usual one, which rests on the sound waves.", "The dispersion's lines are in the reciprocal axes of the conventional cell, and run from Γ up to the wave that doubles the primitive cell. A point with * is interpolated, which is least sure for the lowest branches, and can make a real mode imaginary. At ζ = 0 the longitudinal modes have their shift for that direction.", "Wavevectors q are in the reciprocal axes of the conventional cell.", "The remaining notes are on the crystal's structure and ground state.", "The gap in r²SCAN is typically 20 to 30% too narrow, by our tests."], "values": {"has_imaginary_modes": false, "highest_frequency_cm-1": 871, "optical_frequencies_at_gamma_cm-1": [93, 141, 153, 155, 158, 171, 177, 188, 205, 206, 220, 224, 231, 236, 245, 251, 263, 269, 283, 301, 305, 314, 326, 337, 347, 350, 363, 391, 420, 424, 432, 441, 444, 514, 524, 542, 543, 639, 651, 699, 705, 710, 726, 850, 852], "highest_longitudinal_frequency_at_gamma_cm-1": 861, "frequencies_at_zone_boundary_cm-1": {"q = (0, 1/2, 0)": [33, 38, 91, 105, 111, 112, 141, 159, 168, 194, 196, 203, 218, 224, 227, 231, 238, 241, 243, 255, 256, 258, 307, 318, 322, 322, 340, 348, 350, 353, 401, 413, 431, 446, 447, 452, 517, 536, 540, 550, 641, 670, 702, 708, 716, 800, 852, 854], "q = (1/2, 0, 0)": [66, 66, 91, 91, 128, 128, 174, 174, 182, 182, 195, 195, 216, 216, 228, 228, 241, 241, 254, 254, 275, 275, 294, 294, 327, 327, 342, 342, 369, 369, 407, 407, 424, 424, 442, 442, 518, 518, 548, 548, 664, 664, 710, 710, 761, 761, 851, 851], "q = (1/2, 1/2, 0)": [77, 77, 118, 118, 119, 119, 144, 144, 170, 170, 213, 213, 222, 222, 232, 232, 237, 237, 247, 247, 266, 266, 283, 283, 320, 320, 356, 356, 361, 361, 401, 401, 418, 418, 477, 477, 516, 516, 544, 544, 644, 644, 710, 710, 766, 766, 853, 853], "q = (1/2, 0, 1/2)": [112, 112, 119, 119, 126, 126, 133, 133, 154, 154, 180, 180, 192, 192, 230, 230, 241, 241, 257, 257, 280, 280, 293, 293, 325, 325, 365, 365, 378, 378, 404, 404, 425, 425, 446, 446, 528, 528, 560, 560, 660, 660, 683, 683, 745, 745, 870, 870], "q = (0, 0, 1/2)": [115, 115, 121, 121, 124, 124, 132, 132, 137, 137, 186, 186, 191, 191, 217, 217, 224, 224, 245, 245, 289, 289, 319, 319, 327, 327, 348, 348, 379, 379, 421, 421, 437, 437, 440, 440, 530, 530, 550, 550, 665, 665, 669, 669, 748, 748, 870, 870], "q = (0, 1/2, 1/2)": [120, 120, 125, 125, 130, 130, 132, 132, 155, 155, 158, 158, 185, 185, 197, 197, 239, 239, 260, 260, 265, 265, 312, 312, 346, 346, 351, 351, 356, 356, 401, 401, 443, 443, 453, 453, 532, 532, 554, 554, 661, 661, 698, 698, 740, 740, 870, 870], "q = (1/2, 1/2, 1/2)": [120, 120, 122, 122, 132, 132, 150, 150, 155, 155, 168, 168, 187, 187, 202, 202, 236, 236, 258, 258, 276, 276, 296, 296, 341, 341, 361, 361, 365, 365, 397, 397, 418, 418, 465, 465, 524, 524, 548, 548, 691, 691, 703, 703, 725, 725, 871, 871]}, "dispersion_cm-1": {"(ζ, 0, 0)": {"ζ = 0": [0, 0, 0, 93, 141, 153, 155, 158, 171, 177, 188, 205, 206, 221, 229, 231, 236, 245, 263, 269, 277, 283, 301, 305, 314, 326, 337, 348, 350, 365, 391, 420, 424, 436, 441, 444, 514, 524, 543, 548, 651, 699, 705, 710, 726, 780, 850, 852], "ζ = 1/4*": [27, 46, 69, 109, 122, 129, 166, 177, 179, 182, 184, 199, 212, 220, 226, 230, 238, 244, 256, 268, 275, 275, 297, 299, 323, 330, 332, 348, 357, 368, 396, 418, 419, 436, 439, 443, 515, 522, 545, 548, 654, 681, 701, 719, 738, 776, 850, 852], "ζ = 1/2": [66, 66, 91, 91, 128, 128, 174, 174, 182, 182, 195, 195, 216, 216, 228, 228, 241, 241, 254, 254, 275, 275, 294, 294, 327, 327, 342, 342, 369, 369, 407, 407, 424, 424, 442, 442, 518, 518, 548, 548, 664, 664, 710, 710, 761, 761, 851, 851]}, "(0, ζ, 0)": {"ζ = 0": [0, 0, 0, 93, 141, 153, 155, 158, 173, 177, 188, 205, 206, 220, 224, 231, 236, 246, 251, 263, 283, 294, 301, 309, 314, 328, 337, 347, 350, 363, 391, 420, 424, 432, 441, 472, 519, 524, 542, 543, 639, 651, 699, 710, 726, 808, 850, 852], "ζ = 1/4*": [23, 51, 78, 78, 123, 130, 142, 160, 162, 198, 199, 209, 210, 219, 224, 226, 235, 245, 247, 257, 262, 290, 302, 313, 318, 324, 342, 344, 350, 357, 394, 420, 424, 439, 449, 459, 517, 531, 541, 547, 640, 661, 702, 706, 722, 804, 851, 853], "ζ = 1/2": [33, 38, 91, 105, 111, 112, 141, 159, 168, 194, 196, 203, 218, 224, 227, 231, 238, 241, 243, 255, 256, 258, 307, 318, 322, 322, 340, 348, 350, 353, 401, 413, 431, 446, 447, 452, 517, 536, 540, 550, 641, 670, 702, 708, 716, 800, 852, 854]}, "(0, 0, ζ)": {"ζ = 0": [0, 0, 0, 93, 141, 153, 155, 158, 171, 177, 188, 206, 220, 224, 231, 236, 242, 245, 251, 263, 269, 284, 305, 314, 326, 329, 337, 347, 350, 363, 411, 424, 432, 432, 441, 444, 514, 524, 542, 543, 639, 651, 705, 710, 726, 788, 852, 861], "ζ = 1/4*": [66, 67, 87, 114, 123, 135, 142, 148, 167, 171, 177, 178, 203, 213, 227, 229, 234, 242, 248, 256, 279, 290, 309, 317, 327, 334, 337, 346, 364, 376, 415, 422, 434, 436, 440, 442, 520, 528, 546, 547, 644, 654, 692, 695, 730, 773, 861, 867], "ζ = 1/2": [115, 115, 121, 121, 124, 124, 132, 132, 137, 137, 186, 186, 191, 191, 217, 217, 224, 224, 245, 245, 289, 289, 319, 319, 327, 327, 348, 348, 379, 379, 421, 421, 437, 437, 440, 440, 530, 530, 550, 550, 665, 665, 669, 669, 748, 748, 870, 870]}}, "density_of_states": {"bin_width_cm-1": 50, "percent_of_modes": [1, 4, 11, 10, 12, 9, 9, 8, 9, 3, 7, 2, 1, 5, 5, 2, 0, 4]}, "mean_frequency_cm-1": 362, "mean_frequency_by_element_cm-1": {"Ca": 227, "Mo": 277, "N": 484}, "debye_temperature_of_the_mean_frequency_K": 694, "widest_gap_cm-1": 79, "branch_groups": [{"branches": 30, "range_cm-1": [0, 381], "kinetic_energy_percent": {"Ca": 57, "N": 27, "Mo": 15}}, {"branches": 6, "range_cm-1": [391, 477], "kinetic_energy_percent": {"N": 87}}, {"branches": 4, "range_cm-1": [514, 560], "kinetic_energy_percent": {"N": 91}}, {"branches": 6, "range_cm-1": [639, 808], "kinetic_energy_percent": {"N": 84, "Mo": 15}}, {"branches": 2, "range_cm-1": [850, 871], "kinetic_energy_percent": {"N": 97}}], "zero_point_energy_meV_per_atom": 67.3, "vibrational_free_energy_meV_per_atom": {"50 K": 67, "100 K": 66, "200 K": 57, "298 K": 41, "600 K": -45, "1000 K": -213}, "vibrational_entropy_J_per_K_mol_atoms": {"50 K": 1.1, "100 K": 4.4, "200 K": 12.4, "298 K": 19.2, "600 K": 34.2, "1000 K": 46.3}, "isochoric_heat_capacity_J_per_K_mol_atoms": {"50 K": 2.5, "100 K": 7.8, "200 K": 15.2, "298 K": 19.0, "600 K": 23.0, "1000 K": 24.2}, "isochoric_specific_heat_at_298_K_J_per_g_K": 0.559, "mean_on_site_force_constant_N_per_m": {"Ca": 143, "Mo": 688, "N": 228}, "rms_displacement_along_one_axis_at_298_K_Å": {"Ca": 0.088, "Mo": 0.07, "N": 0.091}, "rms_displacement_along_one_axis_at_0_K_Å": {"Ca": 0.048, "Mo": 0.033, "N": 0.058}, "rms_displacement_by_axis_at_298_K_Å": {"Ca": {"a": 0.086, "b": 0.085, "c": 0.094}, "Mo": {"a": 0.069, "b": 0.066, "c": 0.075}, "N": {"a": 0.088, "b": 0.087, "c": 0.097}}}, "structure": {"cell": {"a": 7.644, "b": 6.61, "c": 5.173}, "sites": [["Ca", "2a", 0, 0.1512, 0], ["Ca", "4b", 0.2436, 0.3276, 0.5], ["Mo", "2a", 0, 0.8241, 0.4552], ["N", "2a", 0, 0.1041, 0.5291], ["N", "2a", 0, 0.8205, 0.1031], ["N", "4b", 0.2113, 0.6876, 0.5335]], "relaxed_in": "r²SCAN", "starting_structure": "a calculated one from the Open Quantum Materials Database"}, "ground_state": {"method": "r²SCAN", "program": "dft", "energy_above_hull_meV_per_atom": 0, "magnetic_order": "none"}, "notes_on_the_results": {"notes": ["The zone's boundary is listed only where a wave doubles the cell. The softest mode there has 43% of its kinetic energy on Ca, 35% on Mo and 22% on N, and moves the atoms mostly along a."]}, "run_times": {"this_property": ["r²SCAN single point, 29 runs (16 atoms, 64 k-points): 20 to 30 s each on 4 vCPUs (AMD EPYC), summing to 12 min.", "r²SCAN single point, 90 runs (32 atoms, 32 k-points): 13 to 26 s each on 16 vCPUs, summing to 25 min.", "r²SCAN DFPT permittivity and Born charges with their ground state (16 atoms, 60 k-points, further k-points of its own for the field's response): 19 s on 16 vCPUs (AMD EPYC).", "phonopy, phonon spectrum and thermal properties from given force constants (16 atoms): 3 s on 4 vCPUs (AMD EPYC).", "phonopy, phonon density of states from given force constants (16 atoms): 2 s on 4 vCPUs (AMD EPYC).", "phonopy, phonon dispersion from given force constants (16 atoms): 1 s on 4 vCPUs (AMD EPYC).", "Together these used 7.6 vCPU-hours."]}}